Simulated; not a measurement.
{"material": "amorphous SiO₂/largely crystalline HfO₂ with an oxide layer of 75% Ba and 25% Ag", "family": "dipole layers between amorphous silica and largely crystalline hafnia", "design": {"dopant": "Ba", "codopant": "Ag", "share": 25}, "added_cations_1e14_per_cm2": {"Ag": 1.81, "Ba": 5.44}, "method": "Learned potentials made this structure. NEP89 quenched the two films, and PET-MAD relaxed them, and then, with every mass set to 25 u, melted the middle of the stack at 5000 K, held it at 3200 K for 4.5 ps, cooled it to 1400 K in 9 ps and then to 100 K, and relaxed it. r²SCAN at 500 eV (PAW, Γ point, dipole correction) then relaxed it for up to 12 steps, towards 0.12 eV/Å. Atoms tagged 0 stayed where the potentials put them, and those tagged 2 moved as one body. The undoped stacks' and crystalline oxides' values were calculated beforehand in the DFT code, with the same PAW files. A threshold shift is the vacuum step of a blank, which is the same stack with a layer of HfO₂, less this stack's.", "check_against_measurements": "This method missed its check: for six elements, differences between mean shifts were 0.32 V off, where 0.25 was allowed and predicting no change gives 0.44. That supports a large change's direction, and not its size. The other quantities are unchecked. No measured shift was compared for Ag. No measured shift was compared for Ba.", "limits": "There is no silicon channel, gate metal or fixed charge, and the layer was put at the interface by hand. The potentials have no explicit long-range electrostatics. PET-MAD's energies favour large dipoles more than r²SCAN's do, so it probably exaggerates differences between layers. The slab's free faces can set its gap. The melt's height is fixed by an assumed volume for each oxide, which the added thickness mostly repeats.", "note": "This is one small glass. Its step scatters from glass to glass by 0.6 to 1.2 V, depending on the layer, so only the mean of many is a prediction. A state's shares are as the DFT code divides it among the atoms, and another division would give other shares.", "zero_of_the_shifts": "The blank only adds HfO₂ to HfO₂, which should shift nothing, yet its vacuum step lies 0.26 ± 0.05 V from that of the stack with no layer, for an unknown cause. So the zero of these shifts is unsure by about that much, and those from the blank were mostly more negative than the measured ones.", "threshold_shift_of_all_cells_V": {"mean": -1.365, "standard_error": 0.095, "cells": 126, "mean_from_the_stack_with_no_layer": -1.102}, "r2SCAN": {"vacuum_step_hafnia_less_silica_eV": -1.245, "slab_gap_eV": 3.389, "highest_filled_state_shares": {"Si": 0.02, "O": 0.43, "Hf": 0.02, "Ba": 0.01, "Ag": 0.52}, "lowest_empty_state_shares": {"Si": 0.03, "O": 0.51, "Hf": 0.24, "Ba": 0.06, "Ag": 0.17}, "threshold_shift_V": -0.147, "largest_force_left_eV_per_angstrom": 0.092, "dopants": {"Ag": {"effective_coordination_number": 2.52, "oxygen_bond_angstrom": 2.188, "share_of_its_oxygens_on_Si": 0.5, "share_of_its_oxygens_on_Hf": 0.5}, "Ba": {"effective_coordination_number": 5.82, "oxygen_bond_angstrom": 2.752, "share_of_its_oxygens_on_Si": 0.24, "share_of_its_oxygens_on_Hf": 0.76}}, "Si_O_Si_bridges": 46, "oxygens_on_one_Si": 4, "O_O_bonds": 0}, "structure_from_the_learned_potentials": {"cell_angstrom": [10.5, 10.5, 29.0], "elements": "Si O O O O O O O O O Si Si O Si O O O O O Si O O Si Si Si O O Si O O O O O Si Si Si Si O O O Si O Si O O Si O Si O O O O O O O Si Si O O Si O Si Si O O Si O O O O O Si Hf Hf O Hf Hf O O O Hf O Hf O O O O O O O O O O O Hf Hf O O O O O O O O O O O Hf O O O Hf O Hf Hf O Hf O O Hf O Hf Hf O O Hf O O Hf O O Hf Hf O Hf O O O Hf O Hf O O Hf Ba Ba O O Ag O Ba Ba O Ag O Ba O O Ba", "tags": "010010000000111110100001100110100011110101010110101010110010011000011110111212122212222222211122112221121221121212111212122211122111212111121221111111111111111", "positions_angstrom": [[1.001, 0.464, 6.049], [0.754, 9.133, 9.718], [0.733, 9.462, 5.422], [10.414, 1.648, 5.708], [3.448, 7.703, 13.867], [9.079, 9.995, 8.386], [3.467, 5.588, 7.261], [7.79, 6.24, 5.061], [2.524, 7.428, 5.436], [0.857, 7.606, 7.374], [3.625, 1.691, 6.513], [9.263, 5.832, 5.644], [7.648, 0.902, 12.351], [3.722, 7.678, 12.316], [4.193, 1.214, 12.776], [7.593, 3.586, 12.067], [6.953, 6.2, 11.792], [1.061, 4.887, 7.611], [0.07, 1.131, 9.831], [0.24, 6.236, 8.004], [2.949, 3.075, 6.999], [9.174, 3.035, 7.741], [0.988, 7.881, 5.772], [7.854, 5.016, 11.277], [2.983, 4.877, 11.024], [4.939, 6.402, 5.113], [7.831, 2.153, 5.683], [0.51, 1.285, 11.359], [0.137, 6.349, 9.587], [4.55, 7.909, 7.193], [4.492, 1.621, 10.117], [6.599, 3.22, 7.741], [0.977, 0.293, 7.655], [2.572, 4.368, 7.874], [8.215, 2.152, 11.556], [0.077, 10.346, 8.875], [0.201, 6.06, 11.168], [7.265, 9.056, 10.269], [10.41, 6.859, 5.051], [4.69, 9.554, 9.751], [3.802, 6.824, 6.228], [8.005, 2.226, 9.92], [9.294, 2.764, 6.117], [7.867, 4.741, 9.631], [5.089, 1.95, 5.845], [5.711, 8.483, 10.445], [2.899, 4.41, 9.457], [7.906, 3.385, 8.718], [3.76, 3.644, 11.717], [3.947, 0.714, 7.746], [2.044, 1.735, 11.462], [9.305, 6.053, 7.268], [0.473, 10.241, 12.045], [6.349, 5.993, 7.223], [1.443, 5.098, 11.524], [3.691, 2.019, 11.505], [7.565, 9.588, 8.717], [6.233, 4.165, 5.286], [0.261, 7.583, 11.832], [6.339, 5.727, 5.616], [6.504, 0.295, 8.491], [4.931, 0.478, 9.02], [1.072, 8.891, 11.278], [2.498, 0.951, 5.601], [7.126, 8.416, 7.698], [6.422, 2.822, 6.154], [9.533, 4.225, 5.391], [9.406, 5.344, 11.722], [5.63, 7.166, 9.503], [3.665, 6.281, 11.453], [2.62, 8.727, 11.628], [5.906, 7.376, 7.928], [2.707, 2.7, 16.7], [9.032, 0.582, 19.511], [2.235, 6.743, 18.972], [8.745, 7.033, 23.52], [8.482, 7.958, 19.798], [1.741, 8.287, 21.936], [3.217, 9.443, 20.216], [1.744, 0.313, 22.13], [3.494, 9.699, 22.419], [5.244, 8.287, 21.938], [5.489, 2.745, 19.791], [10.497, 5.883, 23.944], [3.494, 3.076, 23.891], [8.744, 5.561, 22.134], [10.494, 8.323, 23.892], [5.242, 3.037, 21.934], [6.99, 3.075, 23.89], [6.993, 8.326, 23.895], [3.495, 0.636, 23.944], [0.141, 4.533, 20.282], [2.364, 1.722, 18.615], [7.6, 5.037, 15.753], [3.494, 4.448, 22.419], [10.494, 9.698, 22.422], [1.311, 2.256, 15.501], [6.791, 2.354, 15.764], [10.494, 3.075, 23.889], [6.993, 0.636, 23.949], [1.744, 3.038, 21.934], [4.522, 8.898, 17.624], [10.309, 7.131, 19.725], [3.495, 5.886, 23.947], [3.571, 3.905, 20.286], [8.743, 8.288, 21.938], [5.246, 0.312, 22.13], [5.77, 4.047, 16.264], [10.248, 2.146, 19.747], [5.243, 5.562, 22.131], [10.36, 9.66, 20.278], [6.993, 9.698, 22.424], [1.566, 9.395, 17.966], [1.745, 7.033, 23.518], [3.517, 10.418, 18.346], [9.173, 4.698, 18.042], [10.331, 9.058, 16.888], [8.743, 0.311, 22.135], [10.387, 9.536, 15.053], [5.244, 1.783, 23.518], [7.59, 2.046, 19.284], [8.744, 1.784, 23.519], [5.243, 7.033, 23.52], [6.992, 5.886, 23.944], [7.242, 8.054, 15.491], [7.433, 6.694, 16.902], [7.507, 9.711, 20.104], [10.494, 0.636, 23.945], [1.745, 1.785, 23.518], [1.648, 4.142, 17.963], [9.319, 0.285, 17.615], [1.522, 8.404, 19.793], [6.992, 4.449, 22.419], [3.678, 0.926, 16.497], [10.495, 4.449, 22.419], [0.385, 7.012, 16.805], [5.028, 0.94, 19.189], [5.558, 6.05, 16.995], [0.459, 5.774, 18.34], [1.747, 5.563, 22.128], [8.77, 3.688, 19.717], [3.49, 8.326, 23.89], [8.743, 3.037, 21.936], [1.707, 3.132, 19.79], [8.435, 9.136, 13.236], [2.381, 0.081, 14.3], [5.223, 3.514, 18.045], [7.218, 6.707, 19.087], [6.902, 6.33, 13.909], [6.925, 4.272, 20.35], [6.556, 10.43, 16.982], [9.306, 2.997, 15.609], [9.867, 2.217, 12.005], [5.842, 1.824, 13.954], [5.208, 8.313, 11.962], [4.793, 6.736, 19.594], [3.879, 4.014, 15.68], [8.655, 8.284, 17.778], [3.273, 6.958, 16.226]]}, "structure_after_r2SCAN": {"cell_angstrom": [10.5, 10.5, 29.0], "elements": "Si O O O O O O O O O Si Si O Si O O O O O Si O O Si Si Si O O Si O O O O O Si Si Si Si O O O Si O Si O O Si O Si O O O O O O O Si Si O O Si O Si Si O O Si O O O O O Si Hf Hf O Hf Hf O O O Hf O Hf O O O O O O O O O O O Hf Hf O O O O O O O O O O O Hf O O O Hf O Hf Hf O Hf O O Hf O Hf Hf O O Hf O O Hf O O Hf Hf O Hf O O O Hf O Hf O O Hf Ba Ba O O Ag O Ba Ba O Ag O Ba O O Ba", "tags": "010010000000111110100001100110100011110101010110101010110010011000011110111212122212222222211122112221121221121212111212122211122111212111121221111111111111111", "positions_angstrom": [[1.001, 0.464, 6.049], [0.748, 9.125, 9.693], [0.733, 9.462, 5.422], [10.414, 1.648, 5.708], [3.435, 7.606, 13.777], [9.079, 9.995, 8.386], [3.467, 5.588, 7.261], [7.79, 6.24, 5.061], [2.524, 7.428, 5.436], [0.857, 7.606, 7.374], [3.625, 1.691, 6.513], [9.263, 5.832, 5.644], [7.749, 0.838, 12.282], [3.73, 7.625, 12.234], [4.174, 1.121, 12.688], [7.642, 3.559, 12.049], [6.866, 6.136, 11.704], [1.061, 4.887, 7.611], [0.038, 1.12, 9.831], [0.24, 6.236, 8.004], [2.949, 3.075, 6.999], [9.174, 3.035, 7.741], [0.988, 7.881, 5.772], [7.85, 4.995, 11.257], [2.971, 4.834, 11.011], [4.939, 6.402, 5.113], [7.831, 2.153, 5.683], [0.545, 1.289, 11.336], [0.136, 6.346, 9.586], [4.55, 7.909, 7.193], [4.535, 1.666, 10.083], [6.599, 3.22, 7.741], [0.977, 0.293, 7.655], [2.572, 4.368, 7.874], [8.264, 2.131, 11.525], [0.071, 10.347, 8.869], [0.202, 6.06, 11.165], [7.272, 9.043, 10.263], [10.41, 6.859, 5.051], [4.696, 9.576, 9.761], [3.802, 6.824, 6.228], [8.016, 2.219, 9.9], [9.294, 2.764, 6.117], [7.901, 4.736, 9.617], [5.089, 1.95, 5.845], [5.712, 8.488, 10.428], [2.885, 4.356, 9.454], [7.906, 3.385, 8.718], [3.766, 3.63, 11.734], [3.947, 0.714, 7.746], [2.067, 1.761, 11.333], [9.305, 6.053, 7.268], [0.537, 10.247, 12.015], [6.349, 5.993, 7.223], [1.434, 5.082, 11.526], [3.704, 2.009, 11.466], [7.565, 9.588, 8.717], [6.233, 4.165, 5.286], [0.296, 7.586, 11.814], [6.339, 5.727, 5.616], [6.504, 0.295, 8.491], [4.94, 0.493, 9.014], [1.096, 8.892, 11.243], [2.498, 0.951, 5.601], [7.126, 8.416, 7.698], [6.422, 2.822, 6.154], [9.533, 4.225, 5.391], [9.375, 5.412, 11.731], [5.614, 7.175, 9.492], [3.67, 6.25, 11.359], [2.65, 8.694, 11.551], [5.906, 7.376, 7.928], [2.824, 2.438, 16.49], [9.082, 0.266, 19.262], [2.298, 6.437, 18.722], [8.795, 6.693, 23.264], [8.556, 7.649, 19.555], [1.791, 7.948, 21.68], [3.27, 9.125, 19.977], [1.794, -0.027, 21.874], [3.544, 9.36, 22.164], [5.294, 7.948, 21.682], [5.531, 2.444, 19.536], [10.547, 5.544, 23.688], [3.544, 2.737, 23.635], [8.794, 5.221, 21.878], [10.544, 7.983, 23.636], [5.292, 2.697, 21.678], [7.04, 2.736, 23.634], [7.043, 7.986, 23.639], [3.545, 0.297, 23.688], [0.185, 4.207, 20.028], [2.412, 1.397, 18.381], [7.657, 4.818, 15.51], [3.544, 4.108, 22.163], [10.544, 9.358, 22.166], [1.418, 2.005, 15.306], [6.934, 2.112, 15.6], [10.545, 2.735, 23.633], [7.043, 0.296, 23.693], [1.794, 2.698, 21.678], [4.589, 8.59, 17.4], [10.383, 6.806, 19.502], [3.545, 5.546, 23.691], [3.624, 3.581, 20.037], [8.793, 7.948, 21.682], [5.296, -0.028, 21.874], [5.853, 3.782, 16.038], [10.301, 1.821, 19.501], [5.293, 5.222, 21.875], [10.407, 9.328, 20.017], [7.044, 9.359, 22.168], [1.644, 9.074, 17.704], [1.796, 6.693, 23.262], [3.593, 10.11, 18.121], [9.244, 4.372, 17.787], [10.406, 8.746, 16.653], [8.793, -0.028, 21.879], [10.449, 9.229, 14.828], [5.295, 1.444, 23.262], [7.642, 1.722, 19.012], [8.794, 1.444, 23.263], [5.293, 6.694, 23.264], [7.042, 5.547, 23.688], [7.258, 7.842, 15.317], [7.478, 6.431, 16.689], [7.563, 9.392, 19.858], [10.545, 0.296, 23.689], [1.795, 1.445, 23.262], [1.74, 3.85, 17.733], [9.394, -0.049, 17.382], [1.582, 8.093, 19.542], [7.042, 4.109, 22.163], [3.79, 0.657, 16.297], [10.545, 4.109, 22.163], [0.433, 6.684, 16.577], [5.097, 0.626, 18.964], [5.613, 5.749, 16.808], [0.517, 5.456, 18.119], [1.797, 5.223, 21.872], [8.819, 3.358, 19.452], [3.54, 7.987, 23.634], [8.793, 2.698, 21.68], [1.756, 2.806, 19.535], [8.454, 8.945, 13.093], [2.461, -0.189, 14.197], [5.215, 3.182, 17.78], [7.301, 6.383, 18.868], [6.663, 6.267, 13.802], [6.973, 3.942, 20.087], [6.62, 10.197, 16.772], [9.412, 2.851, 15.266], [9.914, 2.233, 11.995], [5.897, 1.598, 13.814], [5.21, 8.29, 11.94], [4.858, 6.418, 19.369], [3.973, 3.75, 15.42], [8.738, 7.963, 17.549], [3.302, 6.625, 16.047]]}, "run_times": ["melt and quench of 2 cells with the learned potential PET-MAD, 64 runs (159 atoms): 2,078 to 5,082 s each on 4 vCPUs (AMD EPYC, Intel Xeon).", "r²SCAN relaxation, 126 runs (159 atoms): 127 to 819 s each on 16 vCPUs (AMD EPYC, Intel Xeon).", "HSE06 single point, 4 runs (159 atoms): 568 to 1,014 s each on 16 vCPUs (AMD EPYC, Intel Xeon)."]}